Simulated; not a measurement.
{"material": "amorphous SiO₂/largely crystalline HfO₂ with an oxide layer of 75% P and 25% Ge", "family": "dipole layers between amorphous silica and largely crystalline hafnia", "design": {"dopant": "P", "codopant": "Ge", "share": 25}, "added_cations_1e14_per_cm2": {"Ge": 1.81, "P": 5.44}, "method": "Learned potentials made this structure. NEP89 quenched the two films, and PET-MAD relaxed them, and then, with every mass set to 25 u, melted the middle of the stack at 5000 K, held it at 3200 K for 4.5 ps, cooled it to 1400 K in 9 ps and then to 100 K, and relaxed it. r²SCAN at 500 eV (PAW, Γ point, dipole correction) then relaxed it for up to 12 steps, towards 0.12 eV/Å. Atoms tagged 0 stayed where the potentials put them, and those tagged 2 moved as one body. The undoped stacks' and crystalline oxides' values were calculated beforehand in the DFT code, with the same PAW files. A threshold shift is the vacuum step of a blank, which is the same stack with a layer of HfO₂, less this stack's. In trials with P alone, no chain of bonds joined the silica to the hafnia in 3 of 16 cells. The shift of such a cell is that of two separate faces with the oxide between them, and not of a bonded gate stack.", "check_against_measurements": "This method missed its check: for six elements, differences between mean shifts were 0.32 V off, where 0.25 was allowed and predicting no change gives 0.44. That supports a large change's direction, and not its size. The other quantities are unchecked. No measured shift was compared for Ge. No measured shift was compared for P.", "limits": "There is no silicon channel, gate metal or fixed charge, and the layer was put at the interface by hand. The potentials have no explicit long-range electrostatics. PET-MAD's energies favour large dipoles more than r²SCAN's do, so it probably exaggerates differences between layers. The slab's free faces can set its gap. The melt's height is fixed by an assumed volume for each oxide, which the added thickness mostly repeats.", "note": "This is one small glass. Its step scatters from glass to glass by 0.6 to 1.2 V, depending on the layer, so only the mean of many is a prediction. A state's shares are as the DFT code divides it among the atoms, and another division would give other shares.", "zero_of_the_shifts": "The blank only adds HfO₂ to HfO₂, which should shift nothing, yet its vacuum step lies 0.26 ± 0.05 V from that of the stack with no layer, for an unknown cause. So the zero of these shifts is unsure by about that much, and those from the blank were mostly more negative than the measured ones. This layer's mean shift is negative from the blank and positive from the stack with no layer, so the calculation doesn't show which way it moves a threshold.", "threshold_shift_of_all_cells_V": {"mean": -0.185, "standard_error": 0.107, "cells": 119, "mean_from_the_stack_with_no_layer": 0.08}, "r2SCAN": {"vacuum_step_hafnia_less_silica_eV": -0.866, "slab_gap_eV": 4.014, "highest_filled_state_shares": {"Si": 0.0, "O": 0.94, "Hf": 0.06, "P": 0.0, "Ge": 0.0}, "lowest_empty_state_shares": {"Si": 0.02, "O": 0.53, "Hf": 0.25, "P": 0.03, "Ge": 0.17}, "threshold_shift_V": -0.739, "largest_force_left_eV_per_angstrom": 0.373, "dopants": {"Ge": {"effective_coordination_number": 3.93, "oxygen_bond_angstrom": 1.74, "share_of_its_oxygens_on_Si": 0.14, "share_of_its_oxygens_on_Hf": 0.43}, "P": {"effective_coordination_number": 3.86, "oxygen_bond_angstrom": 1.536, "share_of_its_oxygens_on_Si": 0.29, "share_of_its_oxygens_on_Hf": 0.38}}, "Si_O_Si_bridges": 45, "oxygens_on_one_Si": 7, "O_O_bonds": 0}, "structure_from_the_learned_potentials": {"cell_angstrom": [10.5, 10.5, 30.0], "elements": "Si Si O O Si O O Si O Si Si Si O O O O Si Si O O O O Si O O O O O Si O Si O O O O O Si O Si O Si O O O O O O O O O Si O Si Si Si Si O Si O O O O O Si Si O O O O O O Si O Hf O Hf O O O O O O O O O Hf O Hf Hf O O O O O O Hf Hf O Hf Hf O O O O O O Hf Hf O Hf Hf Hf O O Hf O Hf O O Hf O Hf O O Hf Hf O Hf O O O O O O Hf O O O O Hf O Hf O O O O P O O O Ge P O P O O P O P P O O O O O O Ge O O O O", "tags": "011000010001101000101101010110100101011010111000000101110001111011010101222121111121211212211212111121122221112122212222222212112221112211221111111111111111111111111111111", "positions_angstrom": [[4.136, 7.156, 6.321], [7.676, 0.273, 11.301], [7.417, 1.599, 10.384], [8.192, 3.64, 8.64], [0.783, 10.255, 5.973], [3.46, 0.611, 9.005], [5.888, 6.121, 8.54], [2.735, 6.657, 10.798], [10.328, 5.417, 7.918], [1.398, 2.364, 6.467], [1.23, 7.497, 5.892], [7.416, 6.746, 13.1], [8.55, 9.569, 10.71], [1.045, 3.868, 6.043], [3.057, 2.673, 10.397], [9.166, 0.664, 8.838], [3.33, 0.616, 7.398], [4.938, 7.411, 8.937], [8.074, 7.132, 11.672], [4.761, 0.127, 6.859], [6.37, 0.267, 14.248], [6.456, 5.441, 12.904], [5.347, 4.935, 7.518], [3.332, 0.213, 11.482], [4.253, 4.158, 8.427], [0.636, 8.078, 14.677], [7.31, 9.97, 7.074], [1.439, 6.67, 9.817], [9.18, 8.099, 10.966], [4.71, 5.647, 6.202], [8.317, 2.974, 10.114], [0.608, 2.029, 7.848], [0.932, 1.259, 5.338], [1.127, 0.788, 10.137], [3.703, 7.352, 7.88], [3.208, 5.123, 10.787], [5.804, 9.42, 7.143], [5.345, 3.734, 11.09], [6.562, 3.984, 12.171], [8.168, 1.87, 6.693], [10.487, 1.524, 9.255], [9.794, 10.191, 6.57], [8.381, 0.844, 12.674], [6.271, 10.067, 11.767], [2.349, 7.231, 12.256], [0.265, 6.257, 5.449], [1.03, 7.616, 7.522], [5.348, 8.243, 6.074], [2.071, 10.156, 6.992], [5.714, 8.797, 8.646], [7.937, 3.423, 7.066], [9.903, 2.655, 10.245], [8.584, 0.428, 7.317], [2.7, 1.124, 10.285], [4.037, 3.938, 10.111], [1.0, 7.764, 13.078], [6.418, 3.913, 6.889], [10.377, 4.962, 6.356], [2.784, 7.264, 5.464], [4.138, 7.435, 10.35], [10.411, 8.284, 11.973], [7.87, 4.031, 11.224], [6.689, 2.784, 13.324], [0.256, 6.779, 8.687], [5.926, 9.536, 13.262], [0.667, 8.92, 17.651], [2.973, 2.084, 6.768], [9.537, 7.488, 9.49], [0.846, 8.879, 5.122], [0.393, 6.104, 13.212], [8.918, 4.305, 6.111], [7.458, 1.443, 13.858], [3.489, 0.373, 24.814], [10.109, 7.37, 23.35], [5.975, 2.121, 23.05], [8.443, 5.744, 20.657], [5.973, 5.62, 23.057], [4.522, 7.352, 21.278], [9.632, 2.19, 19.306], [7.25, 5.658, 19.098], [7.235, 0.372, 20.792], [2.901, 7.979, 16.174], [0.724, 9.119, 23.058], [4.621, 3.942, 21.155], [0.722, 5.622, 23.063], [0.6, 7.542, 19.358], [1.53, 9.474, 19.951], [2.196, 2.122, 24.442], [5.342, 1.719, 17.393], [8.738, 3.87, 24.819], [8.698, 2.126, 22.855], [1.618, 0.093, 15.831], [9.891, 0.313, 21.097], [3.451, 2.128, 22.858], [2.129, 4.056, 20.57], [10.109, 3.871, 23.347], [3.398, 2.235, 20.671], [1.927, 6.472, 18.318], [0.432, 3.767, 19.547], [8.355, 2.009, 20.843], [5.974, 9.12, 23.055], [5.252, 7.481, 17.069], [9.83, 3.844, 21.267], [3.45, 9.119, 22.861], [3.487, 3.87, 24.817], [8.696, 5.62, 22.862], [2.195, 5.62, 24.447], [3.345, 8.97, 20.76], [7.303, 7.4, 21.048], [8.175, 9.095, 20.91], [2.195, 9.119, 24.445], [0.287, 0.402, 19.185], [8.738, 0.373, 24.809], [8.736, 7.371, 24.82], [7.444, 9.119, 24.443], [9.822, 7.565, 21.066], [10.112, 0.371, 23.342], [6.296, 3.869, 24.868], [3.446, 5.62, 22.86], [7.446, 2.122, 24.439], [3.486, 7.37, 24.815], [4.862, 0.371, 23.344], [6.299, 0.373, 24.868], [1.046, 3.869, 24.874], [5.93, 4.274, 19.204], [7.444, 5.619, 24.445], [10.126, 5.635, 19.412], [3.436, 6.36, 17.167], [1.049, 0.372, 24.868], [1.046, 7.373, 24.878], [6.296, 7.371, 24.871], [0.841, 3.814, 17.47], [9.098, 9.34, 18.98], [4.046, 0.358, 21.175], [4.858, 3.87, 23.343], [8.698, 9.117, 22.86], [6.01, 3.55, 17.366], [2.042, 7.21, 20.773], [0.724, 2.122, 23.055], [4.859, 7.368, 23.344], [7.289, 3.663, 20.633], [3.378, 5.701, 20.741], [4.297, 5.49, 18.917], [4.737, 2.18, 19.183], [1.8, 9.504, 13.092], [4.284, 9.454, 13.39], [9.834, 5.327, 14.003], [0.031, 5.1, 15.487], [3.777, 2.005, 16.231], [9.926, 0.942, 17.183], [1.411, 8.846, 16.071], [1.195, 4.198, 16.061], [7.405, 1.25, 17.544], [5.367, 8.789, 17.819], [6.884, 8.791, 18.403], [3.004, 1.149, 13.677], [3.051, 10.284, 12.935], [2.527, 4.954, 15.97], [8.539, 0.804, 16.658], [8.342, 8.685, 17.751], [6.575, 8.079, 13.597], [4.428, 8.824, 19.018], [9.405, 4.017, 13.52], [8.324, 9.692, 16.508], [8.854, 7.364, 17.422], [5.242, 10.08, 17.042], [2.423, 1.508, 15.333], [8.377, 1.469, 15.248], [1.727, 1.752, 19.552], [8.608, 6.348, 14.197], [1.319, 2.909, 15.171]]}, "structure_after_r2SCAN": {"cell_angstrom": [10.5, 10.5, 30.0], "elements": "Si Si O O Si O O Si O Si Si Si O O O O Si Si O O O O Si O O O O O Si O Si O O O O O Si O Si O Si O O O O O O O O O Si O Si Si Si Si O Si O O O O O Si Si O O O O O O Si O Hf O Hf O O O O O O O O O Hf O Hf Hf O O O O O O Hf Hf O Hf Hf O O O O O O Hf Hf O Hf Hf Hf O O Hf O Hf O O Hf O Hf O O Hf Hf O Hf O O O O O O Hf O O O O Hf O Hf O O O O P O O O Ge P O P O O P O P P O O O O O O Ge O O O O", "tags": "011000010001101000101101010110100101011010111000000101110001111011010101222121111121211212211212111121122221112122212222222212112221112211221111111111111111111111111111111", "positions_angstrom": [[4.136, 7.156, 6.321], [7.5, 0.287, 11.185], [7.312, 1.614, 10.261], [8.192, 3.64, 8.64], [0.783, 10.255, 5.973], [3.46, 0.611, 9.005], [5.888, 6.121, 8.54], [2.705, 6.686, 10.79], [10.328, 5.417, 7.918], [1.398, 2.364, 6.467], [1.23, 7.497, 5.892], [7.223, 6.809, 12.914], [8.335, 9.571, 10.568], [1.045, 3.868, 6.043], [2.887, 2.738, 10.262], [9.166, 0.664, 8.838], [3.33, 0.616, 7.398], [4.938, 7.411, 8.937], [7.917, 7.164, 11.495], [4.761, 0.127, 6.859], [6.201, 0.312, 14.111], [6.265, 5.503, 12.723], [5.347, 4.935, 7.518], [3.268, 0.414, 11.537], [4.253, 4.158, 8.427], [0.275, 8.146, 14.388], [7.31, 9.97, 7.074], [1.408, 6.681, 9.816], [9.024, 8.129, 10.794], [4.71, 5.647, 6.202], [8.263, 2.964, 10.098], [0.608, 2.029, 7.848], [0.932, 1.259, 5.338], [1.092, 0.764, 10.107], [3.703, 7.352, 7.88], [3.174, 5.154, 10.786], [5.804, 9.42, 7.143], [5.235, 3.678, 11.004], [6.425, 4.019, 12.065], [8.168, 1.87, 6.693], [10.463, 1.538, 9.255], [9.794, 10.191, 6.57], [8.198, 0.872, 12.556], [6.073, 10.126, 11.638], [2.24, 7.28, 12.215], [0.265, 6.257, 5.449], [1.03, 7.616, 7.522], [5.348, 8.243, 6.074], [2.071, 10.156, 6.992], [5.714, 8.797, 8.646], [7.937, 3.423, 7.066], [9.848, 2.636, 10.268], [8.584, 0.428, 7.317], [2.645, 1.164, 10.243], [3.94, 3.952, 10.064], [0.804, 7.807, 12.873], [6.418, 3.913, 6.889], [10.377, 4.962, 6.356], [2.784, 7.264, 5.464], [4.115, 7.452, 10.342], [10.296, 8.367, 11.728], [7.755, 4.041, 11.156], [6.495, 2.838, 13.21], [0.256, 6.779, 8.687], [5.74, 9.59, 13.136], [-0.029, 8.69, 17.249], [2.973, 2.084, 6.768], [9.467, 7.496, 9.358], [0.846, 8.879, 5.122], [0.172, 6.152, 12.945], [8.918, 4.305, 6.111], [7.26, 1.501, 13.718], [2.796, 0.823, 24.594], [9.416, 7.821, 23.13], [5.282, 2.571, 22.83], [7.861, 6.143, 20.447], [5.28, 6.07, 22.837], [3.874, 7.814, 21.034], [8.991, 2.654, 19.122], [6.744, 5.943, 18.874], [6.638, 0.763, 20.47], [2.438, 8.233, 16.022], [0.031, 9.569, 22.838], [3.968, 4.406, 20.947], [0.028, 6.072, 22.843], [0.034, 7.904, 19.166], [0.956, 9.886, 19.52], [1.503, 2.572, 24.222], [4.828, 2.035, 17.308], [8.044, 4.32, 24.598], [8.005, 2.576, 22.634], [0.952, 0.22, 15.632], [9.253, 0.742, 20.922], [2.758, 2.578, 22.638], [1.508, 4.506, 20.374], [9.416, 4.321, 23.127], [2.803, 2.7, 20.499], [1.608, 6.778, 18.42], [-0.169, 4.196, 19.354], [7.693, 2.419, 20.635], [5.281, 9.57, 22.835], [4.76, 7.842, 16.983], [9.185, 4.332, 21.042], [2.756, 9.569, 22.641], [2.794, 4.32, 24.596], [8.002, 6.07, 22.642], [1.502, 6.07, 24.227], [2.715, 9.42, 20.537], [6.655, 7.776, 20.796], [7.537, 9.448, 20.656], [1.502, 9.569, 24.225], [-0.323, 0.884, 19.129], [8.044, 0.823, 24.588], [8.043, 7.821, 24.6], [6.751, 9.569, 24.223], [9.179, 7.964, 20.865], [9.419, 0.821, 23.121], [5.603, 4.32, 24.648], [2.753, 6.07, 22.64], [6.753, 2.572, 24.218], [2.793, 7.82, 24.595], [4.169, 0.821, 23.124], [5.606, 0.823, 24.648], [0.353, 4.319, 24.654], [5.365, 4.616, 19.036], [6.751, 6.069, 24.225], [9.556, 6.06, 19.146], [2.997, 6.668, 17.068], [0.356, 0.822, 24.648], [0.353, 7.823, 24.658], [5.603, 7.821, 24.65], [0.4, 4.048, 17.318], [8.624, 9.49, 18.755], [3.405, 0.802, 20.988], [4.165, 4.32, 23.123], [8.005, 9.567, 22.64], [5.41, 3.875, 17.18], [1.385, 7.735, 20.7], [0.031, 2.573, 22.835], [4.166, 7.819, 23.124], [6.628, 4.051, 20.534], [2.707, 6.189, 20.46], [3.872, 5.91, 18.774], [4.235, 2.546, 19.082], [1.639, 9.582, 12.954], [4.111, 9.494, 13.337], [9.622, 5.417, 13.792], [-0.222, 5.305, 15.277], [3.102, 2.136, 16.384], [9.457, 1.179, 17.152], [0.877, 8.942, 15.824], [0.868, 4.369, 15.928], [6.934, 1.636, 17.308], [4.837, 9.196, 17.648], [6.338, 9.262, 18.283], [2.82, 1.155, 13.796], [2.892, 10.366, 12.932], [2.192, 5.142, 15.935], [8.097, 1.084, 16.534], [7.744, 8.95, 17.542], [6.385, 8.126, 13.421], [3.853, 9.33, 18.801], [9.209, 4.088, 13.355], [7.83, 10.016, 16.353], [7.923, 7.603, 17.047], [4.771, 10.421, 16.766], [1.929, 1.576, 15.296], [8.133, 1.686, 15.1], [1.097, 2.201, 19.468], [8.409, 6.427, 13.995], [0.976, 3.084, 15.037]]}, "run_times": ["melt and quench of 2 cells with the learned potential PET-MAD, 64 runs (171 atoms): 2,592 to 8,457 s each on 4 vCPUs (AMD EPYC, Intel Xeon).", "r²SCAN relaxation, 127 runs (171 atoms): 116 to 1,870 s each on 16 vCPUs (AMD EPYC, Intel Xeon).", "HSE06 single point, 4 runs (171 atoms): 499 to 594 s each on 16 vCPUs (AMD EPYC)."]}